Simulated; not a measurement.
{"formula": "CsPb2IF4", "space_group": "P4/mmm", "property": "spin–orbit splittings at the band edges", "method": {"name": "r²SCAN with spin–orbit coupling", "program": "dft", "known_error": "In our tests on 11 semiconductors with no atom heavier than tellurium, r²SCAN's split-off energies were typically 5% under the measured ones (in Carrier and Wei, arXiv:cond-mat/0403409), while its gaps are usually too narrow, and its spin splittings have had only one test against measurement (Sakano et al., arXiv:1205.3005)."}, "notes": ["The bands, and so the gap, were made self-consistent with spin–orbit coupling, with no atom moved.", "The crystal has an inversion, which with time reversal keeps every level twofold, so no band's spins are split.", "Coordinates of k are in the reciprocal axes of the conventional cell.", "The remaining notes are on the crystal's structure and ground state.", "Without spin–orbit coupling, the gap in r²SCAN of a halide of Tl or Pb is typically about 10% too narrow.", "With spin–orbit coupling a gap in r²SCAN is usually too narrow, so it needn't be nearer the real one than the gap without."], "values": {"r²SCAN_gap_without_the_coupling_eV": 2.68, "r²SCAN_gap_with_the_coupling_eV": 2.31, "valence_top_at": "near k = (0.5, 0, 0.17)", "conduction_bottom_at": "Γ", "valence_spin_splitting_meV": 0, "valence_spin_splitting_coefficient_α_eV_Å": 0, "conduction_spin_splitting_meV": 0, "conduction_spin_splitting_coefficient_α_eV_Å": 0}, "structure": {"cell": {"a": 4.19, "c": 10.954}, "sites": [["Cs", "1a", 0, 0, 0], ["Pb", "2h", 0.5, 0.5, 0.2993], ["I", "1b", 0, 0, 0.5], ["F", "4i", 0, 0.5, 0.1959]], "relaxed_in": "r²SCAN", "starting_structure": "a calculated one from the Alexandria database"}, "ground_state": {"method": "r²SCAN", "program": "dft", "energy_above_hull_meV_per_atom": 35, "magnetic_order": "none"}, "notes_on_the_results": {"notes": ["Without the coupling, the valence edge at X has three levels within 1.13 eV. With it, the second pair of levels there lies 589 meV lower than the first, and the third 1.42 eV lower. The closest fit to one threefold level has a split-off energy of 752 meV. That doesn't count as a value, since levels so far apart may be unrelated, and fit by chance.", "Without the coupling, the conduction edge isn't a threefold level that lies clear of the other bands, so it gets no split-off energy."]}, "run_times": {"this_property": ["r²SCAN+SOC single point with band energies (8 atoms, 64 k-points, with a search for the band edges over many further k-points): 11 s on 16 vCPUs (Intel Xeon)."]}}